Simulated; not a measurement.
{"formula": "Nb2Pd9Te", "space_group": "P4/mmm", "property": "plasma frequency and Fermi velocity", "method": {"name": "r²SCAN", "program": "The DFT code and BoltzTraP2 26.3.1", "known_error": "In our tests on 28 metals, its plasma frequencies missed the measured ones by 13% in the median and were mostly too high, most of all in the magnets Fe and FeSn, at 1.7 and 2.6 times the measured."}, "notes": ["BoltzTraP2 interpolated the bands from 684 irreducible k-points. The sums over the Fermi surface are at 300 K, without spin–orbit coupling. The plasma frequency is Drude's, unscreened. All electrons are taken to have one mean free path λ, which isn't calculated. Correlations that make electrons heavier are left out."], "structure": {"cell": {"a": 3.957, "c": 12.232}, "sites": [["Nb", "2g", 0, 0, 0.3325], ["Pd", "1c", 0.5, 0.5, 0], ["Pd", "2e", 0, 0.5, 0.5], ["Pd", "2h", 0.5, 0.5, 0.3439], ["Pd", "4i", 0, 0.5, 0.1862], ["Te", "1a", 0, 0, 0]], "relaxed_in": "r²SCAN", "starting_structure": "a calculated one from the Alexandria database"}, "values": {"plasma_frequency_eV": 2.71, "rms_fermi_velocity_1e5_m_per_s": 3.8, "resistivity_times_mean_free_path_1e-16_ohm_m2": 28.7, "lowest_plasma_frequency_eV": 2.1, "highest_plasma_frequency_eV": 2.97, "resistivity_times_mean_free_path_along_best_axis_1e-16_ohm_m2": 22.9, "resistivity_times_mean_free_path_along_worst_axis_1e-16_ohm_m2": 57.8}, "ground_state": {"method": "r²SCAN", "program": "dft", "energy_above_hull_meV_per_atom": 50, "magnetic_order": "none"}, "notes_on_the_results": {"notes": ["The plasma frequency is 2.97 eV in the ab plane and 2.10 along c, with a root mean square of 2.71. On their own k-mesh, these sums have 0.31 states per eV and atom at the Fermi level.", "The resistivity times λ is 22.9 × 10⁻¹⁶ Ω m² in the ab plane and 57.8 along c, with a harmonic mean of 28.7."]}, "run_times": {"this_property": ["r²SCAN single point with band energies (12 atoms, 256 k-points, bands at 56 k-points): 33 s on 4 vCPUs (Intel Xeon).", "r²SCAN single point with band energies, 6 runs (12 atoms, 256 k-points): from 7 s (bands at 126 k-points) to 45 s (bands at 320 k-points) on 16 vCPUs, summing to 2.4 min.", "BoltzTraP2, band interpolation and Boltzmann transport, 4 runs (12 atoms, 7 bands): from 4 s (56 irreducible k-points) to 8 s (684 irreducible k-points) on 4 vCPUs (AMD EPYC), summing to 22 s.", "Together these used 41 vCPU-minutes."]}}